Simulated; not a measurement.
{"formula": "Ba2WO3F4", "space_group": "Cc", "property": "barrier to an ion's migration", "of": {"ion": "F", "charge": -1, "mechanism": "vacancy", "path": "the easiest that leads in all three directions"}, "method": {"name": "r²SCAN in a supercell, on paths from nudged elastic bands in the learned potential PET-MAD", "program": "The DFT code, with UPET 0.3.1 and ASE 3.30 for the paths", "known_error": "For halide vacancies in seven simple salts in our tests, plain r²SCAN missed measured barriers by about 0.15 eV on average, and made the fluorides' too low."}, "notes": ["The barrier is the least energy, above the lowest form of one isolated vacancy, at which the hops that were found join into one network in three directions. The energy to make the vacancy, its binding to other defects, and zero-point motion are left out.", "The supercell has 60 atoms and repeats every 9.3 Å, with the crystal's lattice held. The vacancy is made by removing F⁻, against a uniform background charge, so no polaron goes with it.", "The potential's own figures come from structures that the learned potential PET-MAD relaxed and DFT didn't. The potential was trained on r²SCAN, and has no notion of charge.", "An element's sites are numbered in the order in which the structure lists them.", "The search follows a limited number of forms and hops, and can miss a lower path.", "Fixed settings of the search for hops, unless a run says otherwise: BFGS relaxes the defect's forms to 0.015 eV/Å or for 150 steps, whichever comes first. Each hop is first relaxed halfway along, in up to 5 of the roomiest ways past the atoms in between. Only hops that may bear on a barrier, and a few more, get a band, by one of those ways. Another way gets one only if its middle lies below that band's top, so a lower way can be missed. A band starts with 5 to 9 images between its ends, and has springs of 1 eV/Å² and the improved tangent. FIRE moves it to 0.3 eV/Å or for 25 steps, and then, with its top image climbing and looser limits for the others, to 0.04 eV/Å or for 80 steps. A band that passes a resting place is split there. A top image that hasn't settled is then moved on its own, by BFGS. A hop is given up if its ends relax to other places, if over 0.12 eV/Å is left on its top image, or if an atom jumps over 2.2 Å between images. In a larger cell BFGS relaxes each form and saddle to 0.01 eV/Å or for 110 steps, with a saddle kept from moving along its unstable mode, or along its band if none is found. It counts as lost there if its fastest atom's distance to one of its 4 nearest neighbours changes by over 0.3 Å. Any band still running 120 minutes into the search is stopped, and so is any relaxation at 180 minutes.", "Fixed settings of the denser bands in PET-MAD: up to 12 hops that still have no saddle, and may decide the easiest path or the barrier that was asked for, get such bands from two starts, and keep the lower. Those have 7 to 35 images between their ends, whatever number the run has set, and springs of 5 eV/Å². FIRE moves them whole for up to 250 steps, and only then do their top images climb, by BFGS. They are given up 220 minutes into the search, and in this potential the search's other two limits on time are 180 minutes longer than usual.", "Fixed settings of DFT's correction of a hop: it takes up to 10 quasi-Newton steps, which start from the potential's force constants and move no atom over 0.2 Å. They end once the next is predicted to change the energy by under 0.02 eV, or 0.06 after the last that is allowed, and that change is added. A saddle whose first forces reach 0.15 eV/Å (rms) is also tested by a step off it, if any step is left.", "The values leave out spin–orbit coupling.", "The remaining notes are on the crystal's structure and ground state.", "In a wide-gap oxide of Ti, V, Nb, Ta, Mo or W, the gap in r²SCAN is typically 0 to 15% below the measured edge of absorption, by our tests.", "With spin–orbit coupling a gap in r²SCAN is usually too narrow, so it needn't be nearer the real one than the gap without."], "caution": "Some of these results are doubtful; see the notes after them.", "values": {"barrier_in_all_three_directions_eV": 0.86, "hops_calculated_in_DFT": [{"between": "F4 and F2", "length_Å": 2.67, "saddle_above_the_lowest_form_eV": 0.72}, {"between": "F1 and F2", "length_Å": 3.03, "saddle_above_the_lowest_form_eV": 0.74}, {"between": "F3 and F4", "length_Å": 3.09, "direction": "along ⟨121⟩", "saddle_above_the_lowest_form_eV": 0.86}, {"between": "F1 and F4", "length_Å": 3.07, "saddle_above_the_lowest_form_eV": 0.93}, {"between": "F1 and F2", "length_Å": 3.06, "saddle_above_the_lowest_form_eV": 0.96}], "energy_above_the_lowest_form_eV": {"F1": 0.0, "F3": 0.06, "F4": 0.56, "F2": 0.72}, "neighbours_of_the_moving_ion": {"at_the_limiting_saddle": "2 Ba at 2.54 Å and 3 O at 3.10 to 3.62 Å", "nearest_other_atom_there": "F at 2.88 Å", "nearest_Ba_there_had_they_not_moved": "2.42 to 2.52 Å", "nearest_Ba_when_it_is_on_its_lattice_site": "2 at 2.85 to 2.90 Å"}, "by_the_learned_potential_alone": {"barrier_in_all_three_directions_without_size_correction_eV": 0.83, "energies_along_the_limiting_hop_without_size_correction_eV": [0.11, 0.27, 0.72, 0.83, 0.75, 0.62, 0.54], "limiting_hop_bows_by_Å": 0.2}}, "structure": {"cell": {"a": 11.481, "b": 9.438, "c": 7.186, "beta": 126.06}, "sites": [["Ba", "4a", 0, 0.1181, 0], ["Ba", "4a", 0.2076, 0.3246, 0.6716], ["W", "4a", 0.3827, 0.031, 0.5483], ["O", "4a", 0.0583, 0.4077, 0.1783], ["O", "4a", 0.2833, 0.1835, 0.3929], ["O", "4a", 0.3674, 0.0607, 0.7919], ["F", "4a", 0.0022, 0.1507, 0.3785], ["F", "4a", 0.1886, 0.0834, 0.893], ["F", "4a", 0.32, 0.4628, 0.0567], ["F", "4a", 0.4619, 0.1664, 0.1905]], "relaxed_in": "r²SCAN", "starting_structure": "a calculated one from the Materials Project"}, "ground_state": {"method": "r²SCAN", "program": "dft", "energy_above_hull_meV_per_atom": 0, "magnetic_order": "none"}, "notes_on_the_results": {"notes": ["As the potential relaxes it in this supercell, without DFT, the vacancy is lowest at F1. It is 0.10 eV higher at F3, 0.54 eV higher at F4 and 0.67 eV higher at F2.", "The path also needs 2 other kinds of hop, with lower saddles, which this calculation left to the potential.", "The barrier isn't corrected for the strain between the defect and its periodic copies, which is often worth 0.1 eV. The potential's correction, from a cell of 300 atoms (17.9 Å), wasn't applied, since not every form and saddle could be followed into that cell.", "On the potential's vacancy and saddle, r²SCAN found forces of 0.12 eV/Å (rms). Relaxing them in r²SCAN moved atoms by up to 0.06 Å. That took 1 step for the vacancy and 1 step for the saddle.", "Of 14 candidate hops, the potential has a finished band for 9. With no correction for the cell's size, it has the limiting hop's top at 0.83 eV. The lowest hops that this calculation left to the potential are one from F1 to F3, of 2.68 Å, with its top at 0.11 eV; one from F1 to F3, of 3.21 Å, at 0.41 eV; one from F3 to F4, of 3.55 Å, at 1.09 eV. Those with no finished band include one from F3 to F2, of 3.79 Å, whose roughly relaxed middle lies at 1.28 eV.", "The easiest path, which crosses the crystal along c, takes 0.39 eV, by a calculation that rests partly on structures which only the potential relaxed.", "In the supercell the potential has 0.41 eV for the saddle that limits its own easiest path, and on the same structures, with no atom moved, a second potential, PET-OMat, has 0.39 eV."]}, "run_times": {"this_property": ["The learned potential PET-MAD, relaxations and nudged elastic bands for a vacancy's hops, then single points of the smaller cell in PET-OMat (59 atoms, at least 9 paths, minima and saddles relaxed again with 299 atoms): 12 min on 16 vCPUs (AMD EPYC).", "The learned potential PET-MAD, finite-difference Hessian to precondition DFT's steps, 9 runs (59 atoms): 26 to 55 s each on 4 vCPUs (AMD EPYC), summing to 6.8 min.", "r²SCAN single point, 18 runs (59 atoms, 1 k-point, charged cell): 23 to 32 s each on 4 vCPUs (Intel Xeon), summing to 8.2 min.", "Together these used 4.2 vCPU-hours."]}}